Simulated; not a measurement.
{"formula": "NaAcPo2", "space_group": "R-3m", "property": "lattice thermal conductivity", "of": {"temperature_K": 300}, "method": {"name": "the phonons' Boltzmann equation with three-phonon, four-phonon and isotope scattering, and wave-like tunnelling between branches, on forces from r²SCAN+rVV10", "program": "The DFT code, phono3py 4.13 and FourPhonon 1.3, with our own scripts for the force constants", "known_error": "In our test of r²SCAN near 300 K on 44 crystals that are bonded in three dimensions, it lay typically 13% above single crystals' measured values and 50% above polycrystals', and one in ten was off by a factor of 2."}, "notes": ["The crystal is taken as perfectly ordered, and any mixing of its elements on one kind of site, as in a solid solution, would usually lower the conductivity, and greatly if their masses differ widely.", "The conductivity is a mean over directions, for the perfect lattice as it is at 0 K, whether or not that survives to this temperature.", "The force constants were fitted to the forces in 108 randomly displaced supercells, with Born charges found by perturbation theory with r²SCAN.", "The strongest bonds set the cubic forces' share, which says little of a loosely held atom.", "The carriers' medians are weighted by the heat that each mode carries, and that of the free path needn't be the product of the other two. These medians follow whichever modes still carry the heat, so more scattering can raise them.", "Branches are counted from the lowest at each wavevector.", "The phonons' mesh has 3,249 wavevectors, and a listed mode's share of the heat is that of all its equivalent wavevectors together. The modes nearest Γ also stand for the longer waves that the mesh misses, so their shares, and those of the lowest frequencies, depend on the mesh. The four-phonon rates are sampled at random, so the lifetime and share of a mode that is scattered mostly that way can be far off.", "Tunnelling between branches is in the conductivity, and is left out of the shares of the heat and of the medians.", "Ac and Po are each taken as one isotope, and the defects that radioactive decay leaves in a real crystal, which lower its conductivity, are left out.", "Wavevectors q are in the reciprocal axes of the conventional cell.", "The vibrations are calculated without spin–orbit coupling, which can shift them with such heavy atoms.", "The remaining notes are on the crystal's structure and ground state.", "Nearly all the compounds of Po from which the hull is built are copies of like elements' compounds, so a missing competing phase is likelier than usual.", "Without spin–orbit coupling, the gap in r²SCAN+rVV10 of a compound of Pb, Bi or Po can be far wider than the real one, as it is in PbTe and Bi₂Te₃.", "With spin–orbit coupling a gap in r²SCAN+rVV10 is usually too narrow, so it needn't be nearer the real one than the gap without."], "caution": "Some of these results are doubtful; see the notes after them.", "values": {"conductivity_W_per_m_K": 1.3, "conductivity_by_axis_W_per_m_K": {"a": 1.6, "b": 1.6, "c": 0.82}, "isotopically_pure_conductivity_W_per_m_K": 1.3, "conductivity_in_100_nm_grains_W_per_m_K": 1.1, "conductivity_by_axis_within_one_100_nm_grain_W_per_m_K": {"a": 1.3, "b": 1.3, "c": 0.56}, "frequency_below_which_heat_is_carried_in_100_nm_grains_cm-1": {"50%": 36, "90%": 75}, "percent_of_heat_by_the_lowest_three_branches_in_100_nm_grains": 80, "lattice_thermal_diffusivity_mm2_per_s": 1.3, "isochoric_heat_capacity_MJ_per_m3_K": 1.06, "heat_carriers": {"median_free_path_nm": 18, "median_speed_km_per_s": 1.1, "median_lifetime_ps": 16, "percent_of_heat_capacity_that_carries_half_the_heat": 4.3}, "frequency_below_which_heat_is_carried_cm-1": {"50%": 33, "90%": 71}, "percent_of_heat_by_frequency_cm-1": {"0 to 10": 6, "10 to 20": 16, "20 to 30": 21, "30 to 40": 23, "40 to 50": 17, "50 to 60": 1, "60 to 70": 5, "70 to 80": 4, "80 to 90": 3, "over 90": 4}, "percent_of_heat_by_branch": {"1": 23, "2": 31, "3": 30, "4": 3, "5": 4, "6": 3, "7 to 12": 7}, "modes_that_carry_the_most_heat": [{"branch": 3, "at": "q = (0, 0, 1/3)", "equivalent_wavevectors": 2, "frequency_cm-1": 10, "speed_km_per_s": 2.1, "lifetime_ps": 180, "percent_of_heat": 2.3}, {"branch": 1, "at": "q = (1/19, 0, 1/3)", "equivalent_wavevectors": 6, "frequency_cm-1": 8, "speed_km_per_s": 1.3, "lifetime_ps": 200, "percent_of_heat": 2.2}, {"branch": 2, "at": "q = (2/19, 0, 1/3)", "equivalent_wavevectors": 6, "frequency_cm-1": 13, "speed_km_per_s": 1.3, "lifetime_ps": 200, "percent_of_heat": 1.6}, {"branch": 3, "at": "q = (1/19, 0, 0)", "equivalent_wavevectors": 6, "frequency_cm-1": 11, "speed_km_per_s": 2.7, "lifetime_ps": 33, "percent_of_heat": 1.5}, {"branch": 1, "at": "q = (1/19, 1/19, 2/3)", "equivalent_wavevectors": 12, "frequency_cm-1": 15, "speed_km_per_s": 1.1, "lifetime_ps": 140, "percent_of_heat": 1.5}, {"branch": 1, "at": "q = (0, 1/19, 1/3)", "equivalent_wavevectors": 6, "frequency_cm-1": 8, "speed_km_per_s": 1.3, "lifetime_ps": 130, "percent_of_heat": 1.5}, {"branch": 2, "at": "q = (1/19, 0, 0)", "equivalent_wavevectors": 6, "frequency_cm-1": 7, "speed_km_per_s": 1.6, "lifetime_ps": 62, "percent_of_heat": 1.0}, {"branch": 3, "at": "q = (2/19, 1/19, 0)", "equivalent_wavevectors": 12, "frequency_cm-1": 29, "speed_km_per_s": 2.4, "lifetime_ps": 19, "percent_of_heat": 0.9}], "heat_capacity_weighted_anharmonic_linewidth_percent_of_frequency": 3.8, "that_linewidth_without_four_phonon_scattering_percent": 1.9, "cubic_forces_at_classical_thermal_displacements_percent_of_harmonic": 24, "four_phonon_percent_of_heat_carrying_phonons_scattering": 15, "tunnelling_percent_of_conductivity": 3}, "structure": {"cell": {"a": 4.834, "c": 22.855}, "sites": [["Na", "3a", 0, 0, 0], ["Ac", "3b", 0, 0, 0.5], ["Po", "6c", 0, 0, 0.2521]], "relaxed_in": "r²SCAN+rVV10", "starting_structure": "a guess, made by putting other elements into a structure that learned potentials had estimated from like compounds, and scaling its cell"}, "ground_state": {"method": "r²SCAN+rVV10", "program": "dft", "energy_above_hull_meV_per_atom": 0, "magnetic_order": "none"}, "notes_on_the_results": {"notes": ["The conductivity would be 19% higher without four-phonon scattering, and 1% lower in the relaxation-time approximation.", "Our own correction for the longest sound waves, which phono3py's mesh samples poorly, gives 5% of the conductivity.", "The grains' walls are taken to scatter every phonon. The conductivity in grains includes 0.04 W/(m K) of tunnelling, which was calculated again with the walls' scattering added to the modes' widths. The values by axis within one grain include tunnelling.", "Tunnelling isn't calculated again for the mean values without four-phonon scattering and with one isotope of each element, but is held at 0.04 W/(m K).", "By the fitted force constants, the lowest optical mode at Γ is 67 cm⁻¹, moving the atoms mostly perpendicular to c, with 100% of its kinetic energy on Po; and the lowest mode of the waves that double the cell, at q = (0, 0, 3/2), is 23 cm⁻¹, moving the atoms mostly perpendicular to c, with 58% of its kinetic energy on Po and 42% on Ac. Under 40 cm⁻¹ the fit can be off by tens of cm⁻¹, and can hide a weak instability. A mode can be low because its atoms are heavy, so these shares needn't show which atom is held most loosely.", "A separate calculation of its harmonic spectrum, by frozen waves, found no imaginary mode at its own wavevectors.", "The remaining notes are on the crystal's structure and ground state.", "The crystal's relaxation moved far from the starting structure."]}, "run_times": {"this_property": ["Drawing of randomly displaced supercells: 1 s on 4 vCPUs (AMD EPYC).", "r²SCAN+rVV10 single point, 56 runs: from 29 s (20 atoms, 16 k-points) to 2.8 min (32 atoms, 18 k-points) on 16 vCPUs, summing to 62 min.", "r²SCAN+rVV10 single point, 56 runs: from 38 s (16 atoms, 2×2×2 k-mesh) to 3.7 min (24 atoms, 2×2×2 k-mesh) on 4 vCPUs, summing to 2.0 h.", "r²SCAN DFPT permittivity and Born charges with their ground state (4 atoms, 108 k-points, 864-point k-mesh for the field's response in a reduced basis, 2,048-point k-mesh for the sum of the electric susceptibility): 8.6 min on 4 vCPUs (Intel Xeon).", "phono3py and FourPhonon, phonon Boltzmann transport with three-phonon scattering and randomly sampled four-phonon processes, after a fit of force constants to given forces (4 atoms, 3,249 three-phonon q-points): 2.4 min on 16 vCPUs (AMD EPYC).", "Together these used 26 vCPU-hours."]}}